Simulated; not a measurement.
{"formula": "Na2ZnP2O7", "space_group": "P4_2/mnm", "property": "effective masses", "method": {"name": "r²SCAN without spin–orbit coupling or phonons, as the bare bands' conductivity masses, averaged over each edge's carriers at 300 K", "program": "The DFT code and BoltzTraP2 26.3.1", "known_error": "In our tests against HSE06 with spin–orbit coupling, r²SCAN's mean masses were 8% off for the electrons of 12 semiconductors and 13% off for the holes of nine, which were mostly too light."}, "notes": ["A carrier's mass is the harmonic mean over directions.", "The distance to the next band is the least at one k-point, among the states within 0.1 eV of the edge.", "The remaining notes are on the crystal's structure and ground state.", "A real form can lie above another if it is made at high pressure or temperature. DFT can also misrank two forms, as r²SCAN puts rutile above anatase, and hcp Co above bcc.", "The gap in r²SCAN is typically 20 to 30% too narrow, by our tests."], "caution": "The crystal's structure or ground state is in some doubt; see the notes after the results.", "structure": {"cell": {"a": 7.717, "c": 10.242}, "sites": [["Na", "4f", 0.1442, 0.1442, 0], ["Na", "4g", 0.3066, 0.6934, 0], ["Zn", "4d", 0, 0.5, 0.25], ["P", "8j", 0.3612, 0.3612, 0.2096], ["O", "4e", 0, 0, 0.3476], ["O", "8j", 0.3633, 0.3633, 0.3561], ["O", "16k", 0.0808, 0.692, 0.3547]], "relaxed_in": "r²SCAN", "starting_structure": "a calculated one from the Materials Project"}, "values": {"electron_mass_mₑ": 0.5, "electron_masses_by_direction_mₑ": {"in the ab plane": 0.46, "along c": 0.6}, "electron_density_of_states_mass_mₑ": 0.5, "effective_density_of_conduction_states_at_300_K_per_cm3": 8.8e+18, "conduction_bottom_at": "Γ", "distance_to_the_next_conduction_band_eV": 0.98, "hole_mass_mₑ": 2.9, "hole_masses_by_direction_mₑ": {"in the ab plane": 4.2, "along c": 1.7}, "hole_density_of_states_mass_mₑ": 3.1, "effective_density_of_valence_states_at_300_K_per_cm3": 1.4e+20, "valence_top_at": "Γ", "distance_to_the_next_valence_band_eV": 0.11}, "ground_state": {"method": "r²SCAN", "program": "dft", "energy_above_hull_meV_per_atom": 9, "magnetic_order": "none"}, "notes_on_the_results": {"notes": ["The remaining notes are on the crystal's structure and ground state.", "The crystal lies 9 meV per atom above another structure of this formula, one from the Materials Project in space group P2_1/c."]}, "run_times": {"this_property": ["r²SCAN single point with band energies, 6 runs (48 atoms, 3×3×3 k-mesh): from 9 s (bands at 3 k-points) to 77 s (bands at 320 k-points) on 16 vCPUs (AMD EPYC), summing to 4.8 min.", "BoltzTraP2, band interpolation and Boltzmann transport (48 atoms, 5 bands, 247 irreducible k-points): 7 s on 4 vCPUs (AMD EPYC).", "Together these used 78 vCPU-minutes."]}}